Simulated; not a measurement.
{"formula": "GdBN2", "space_group": "R-3c", "property": "magnetic ground state among collinear orders", "method": {"name": "r²SCAN", "program": "dft", "known_error": "On compounds whose moments are Gd's in our tests, it told rightly whether a magnet has a net moment or is an antiferromagnet in 74 of 88, and gave a net moment to 14 of the 68 antiferromagnets. Its competing phases and elements may have used any of our builds. Put on one zero, their energies agreed within 0.13 meV per atom in nine of ten, but about one magnetic run in fifty ended in another state."}, "notes": ["The moments are spins alone, and a site's is that within a sphere whose radius is about 0.4 of its atom's shortest bond.", "The gap in r²SCAN is typically 20 to 30% too narrow, by our tests."], "caution": "Some of these results are doubtful; see the notes after them.", "values": {"magnetic_order": "antiferromagnetic", "kind_of_order_is_decided_in_this_method": false, "net_moment_μB_per_formula_unit": 0.0, "site_moments_μB": {"Gd": [6.9, -6.9]}, "list_of_orders": [{"order": "spins opposed in all of the Gd–Gd pairs at 3.35 Å, half at 3.54 Å, all at 4.93 Å, none at 5.13 Å, none at 6.02 Å and half at 6.05 Å", "energy_meV_per_magnetic_atom": -3.8}, {"order": "the ground state's order (spins opposed in 2/3 of the Gd–Gd pairs at 3.35 Å, 1/3 at 3.54 Å, 2/3 at 4.93 Å, 2/3 at 5.13 Å, 2/3 at 6.02 Å and 1/3 at 6.05 Å)", "energy_meV_per_magnetic_atom": -3.6}, {"order": "spins opposed in 2/3 of the Gd–Gd pairs at 3.35 Å, none at 3.54 Å, 2/3 at 4.93 Å, 2/3 at 5.13 Å, 2/3 at 6.02 Å and none at 6.05 Å", "energy_meV_per_magnetic_atom": -3.6}, {"order": "spins opposed in 2/3 of the Gd–Gd pairs at 3.35 Å, none at 3.54 Å, 2/3 at 4.93 Å, 2/3 at 5.13 Å, 1/3 at 6.02 Å and 2/3 at 6.05 Å", "energy_meV_per_magnetic_atom": -3.6}, {"order": "parallel spins", "energy_meV_per_magnetic_atom": 0}]}, "structure": {"cell": {"a": 11.897, "c": 6.74}, "sites": [["Gd", "18e", 0.4539, 0, 0.25], ["B", "18e", 0.1212, 0, 0.25], ["N", "18e", 0.2442, 0, 0.25], ["N", "18e", 0.8754, 0, 0.25]], "relaxed_in": "r²SCAN", "starting_structure": "a calculated one from the Materials Project"}, "ground_state": {"method": "r²SCAN", "program": "dft", "energy_above_hull_meV_per_atom": 0}, "notes_on_the_results": {"notes": ["By their coarse meshes of k-points, the list's energies can be several meV off.", "Learned potentials relaxed some other structures of this formula and put them higher, and DFT didn't calculate them, so one may still be lower.", "The magnetic order is undecided, since the lowest states are too close to rank with confidence. One of them has a net moment of 2.3 μB per formula unit, and the values are for another. Spins are opposed in 2/3 of the Gd–Gd pairs at 3.35 Å and in 1/3 at 3.54 Å. The pairs that N bridges at over 140° are Gd–N–Gd at 4.93 Å (170°) and 5.13 Å (165°), 2/3 opposed.", "No state is clearly lower than this one, of those found from 14 collinear starts. The list's distances and energies, per Gd, are from rougher runs with fewer k-points, on the structure relaxed from parallel spins. With the full k-points, and relaxed only where that promised a gain, this state lies 3.6 meV per Gd below parallel spins. Relaxing this order promised next to no gain, so its structure is the one to which the parallel start relaxed. The gap depends on the order: in r²SCAN and on the same k-points, another state, with a net moment of 2.3 μB per formula unit, has a gap that is 0.11 eV narrower. The list leaves out further states, from −3.3 up."]}}